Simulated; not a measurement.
{"step": "Al(C2H5)2Cl* → Al(C2H5)2* + Cl*", "face": "IrAl(110)", "about": "Part of a network of reactions for the thermal atomic layer deposition of IrAl on itself. The slab was cut from the crystal at rev-vdW-DF2's lattice (a = 3.006 Å), and is 6.5 Å thick, with its lowest 50% of atoms held and Al and Ir outermost. In rev-vdW-DF2 it had the lowest surface energy, by only 1 to 3%, of 8 endings of 5 low-index faces that aren't polar, each in its smallest cell, at chemical potentials midway between those of the film's equilibria with its two neighbouring solids. In rev-vdW-DF2's tests of this slab with Cl, CO and an adatom, a finer k-mesh than the energies' moved an energy of adsorption by up to 0.04 eV (2.2%), a wider cell (where the site was the same) by 0.02 eV (1.0%), and more held layers by 0.08 eV (4.1%), where the percentages are of those energies' mean size.", "method": "Plane-wave PAW DFT in our DFT code. rev-vdW-DF2 made the structures and vibrations, from starts that learned potentials proposed, and r²SCAN+rVV10, optB88-vdW and RPBE are single points on those structures. optB88-vdW is close kin to rev-vdW-DF2, so their agreement shows little, and RPBE has no dispersion, so it binds large fragments too weakly. A star marks what is adsorbed. Each fragment is alone in its cell on a clean face, where a film that grows is crowded and rough. Energies are electronic, with no zero-point energy unless they say so. The slab is Al32Ir32, with its lowest 32 atoms held, in a cell of 1.02 nm² by 25 Å, with a dipole correction. Its k-mesh is 2×2 shifted for structures and 3×3 for energies, which are extrapolated from a Gaussian smearing of 0.2 eV. Each energy had a search for lower electronic states. rev-vdW-DF2's also tested for a magnet, and the other methods have spin only where it found one. Wavenumbers are with the slab held still, so by the reduced mass the stretch of a bond to one of its atoms is too low, by up to about half where that atom is much the lighter. Reactants and products are each at their lowest found, and apart, from runs that aren't among those timed here. Free molecules and solids were relaxed in rev-vdW-DF2 too, in cells and meshes of their own, and each method has one cutoff for them and the slab. Atoms count as bonded within 1.22 times the sum of their covalent radii plus 0.1 Å, and hollows of different stacking aren't told apart.", "search": "The learned potential PET-MAD began 18 scans and 40 guesses with the bonds half made, and refined the lowest, which it also tried at 24 other places. Another learned potential climbed from 32 copies of the lowest tops. DFT tried 4 of the lowest paths, and a lower one may exist. Moves between sites and conformers are taken to be faster than the step. One calculator jumped between all these structures, which is the likely cause of any warning on its trajectory's energy.", "known_errors": ["Against 15 barriers of small molecules on Ru, Rh, Ir and NiAl, derived from measurements (three are those of functionals that match molecular beams, one of them RPBE), the mean absolute error was 0.41 eV (46% of the mean size) in rev-vdW-DF2, 0.50 (55%) in r²SCAN+rVV10, 0.35 (39%) in optB88-vdW and 0.16 (18%) in RPBE. On average rev-vdW-DF2 put the 7 from the gas 0.56 eV (77%) too low, the 5 splittings on the surface 0.29 eV (31%) too low and the 3 recombinations 0.28 eV (22%) too high. In rev-vdW-DF2, 29 differences between them of over 0.2 eV (0.87 on average) were 58% off, and 86% had the right sign. So rev-vdW-DF2 missed our pass mark (0.2 eV and 25%, with differences under 50% off and 85% right in sign). RPBE met it. Trends between faces are barely tested. No measured case had a halogen, a precursor or a large ligand, or was on Mo or a silicide.", "In all 26 whole reactions that were checked against tabulated enthalpies (of metal halides, carbonyls and RuO₄), all four methods put the way from the gaseous precursor to the film too far uphill, by a mean 1.6 to 1.9 eV a molecule (47% to 57% of the mean size). Their spread doesn't show this error, and how it's shared among the steps is unknown.", "A random 162 steps were searched again on PET-MAD alone, about three times as hard and from another seed. In rev-vdW-DF2 its top was over 0.1 eV lower (about 14% of a typical barrier) in 24, and that much higher in 11. Only 10 of the lower ones were converged saddles that lead to the products, and those were at most 0.5 eV lower.", "As a test of the program alone, VASP made r²SCAN+rVV10 single points on the same structures for 1099 steps of smaller fragments without spin. Its barriers differed from our DFT code's by a mean 0.004 eV (0.6% of their mean size), and by at most 0.03."], "outcome": "The top is a saddle that was converged on DFT's forces, with a negative curvature along its mode. DFT relaxations from its two sides gave the structures before and after it. Those could stop at 0.05 eV/Å, so either may be a shelf and no true minimum.", "top_above_the_reactants_eV": {"rev-vdW-DF2": 0.25, "r²SCAN+rVV10": 0.19, "optB88-vdW": 0.29, "RPBE": 0.32, "range": "0.13 eV, 50% of their mean size (0.10 eV without RPBE)"}, "top_above_the_free_molecule_eV": {"rev-vdW-DF2": -1.87, "r²SCAN+rVV10": -2.22, "optB88-vdW": -1.78, "RPBE": -0.45, "range": "1.77 eV, 112% of their mean size (0.44 eV without RPBE)", "signs": "agree"}, "reaction_energy_eV": {"rev-vdW-DF2": 0.21, "r²SCAN+rVV10": 0.13, "optB88-vdW": 0.29, "RPBE": 0.23, "range": "0.16 eV, 74% of their mean size (0.16 eV without RPBE)", "signs": "agree"}, "rates": {"about": "By transition-state theory, at kT/h over the highest in free energy of the top and the two sides, with no tunnelling, diffusion or count of equivalent paths. Where two fragments meet, a constant is per site, and is to be multiplied by both coverages. The adsorbate's atoms vibrate harmonically on a rigid slab, with imaginary modes and those under 50 cm⁻¹ raised to that, which understates the entropy of what is loosely bound.", "°C": [200, 300, 400], "forward": {"rev-vdW-DF2_zero_point_change_to_the_top_eV": -0.02, "rev-vdW-DF2_prefactor_over_the_top_at_300_°C_per_s": "3.3e+12", "log10_rate_constant_per_s": {"rev-vdW-DF2": [10.0, 10.5, 10.8], "r²SCAN+rVV10": [10.6, 11.0, 11.2], "optB88-vdW": [9.5, 10.1, 10.4], "RPBE": [9.3, 9.8, 10.3], "range": [1.3, 1.2, 0.9], "range_without_RPBE": [1.1, 0.9, 0.8]}}, "backward": {"rev-vdW-DF2_zero_point_change_to_the_top_eV": 0.0, "rev-vdW-DF2_prefactor_over_the_top_at_300_°C_per_s": "1.4e+12", "log10_rate_constant_per_s": {"rev-vdW-DF2": [11.7, 11.8, 11.9], "r²SCAN+rVV10": [11.5, 11.6, 11.7], "optB88-vdW": [12.1, 12.1, 12.1], "RPBE": [11.2, 11.4, 11.5], "range": [0.9, 0.7, 0.6], "range_without_RPBE": [0.6, 0.5, 0.4]}}, "from_the_gas": {"about": "Of an ideal gas that is trapped at every collision, and then either leaves or takes this step, on 15 sites a nm².", "collisions_per_site_and_s_at_10_Pa": [7400.0, 6700.0, 6200.0], "log10_chance_per_collision": {"rev-vdW-DF2": [0.0, 0.0, 0.0], "r²SCAN+rVV10": [0.0, 0.0, 0.0], "optB88-vdW": [0.0, 0.0, 0.0], "RPBE": [-2.0, -2.7, -3.1], "range": [2.0, 2.7, 3.1], "range_without_RPBE": [0.0, 0.0, 0.0]}}}, "in_rev-vdW-DF2": {"apart": {"Al(C2H5)2Cl*": "Al to 2 Al and 2 Ir; C to 1 Ir; Cl to 1 Al", "Al(C2H5)2*": "Al to 2 Al and 2 Ir; C to 1 Ir", "Cl*": "Cl to 2 Al and 1 Ir"}, "along_the_path": {"before": {"eV_against_the_top_on_the_structures_mesh": -0.27, "parting_Al1–Cl16_Å": 2.31, "bonded": "Al to 2 Al and 2 Ir; C to 1 Ir; Cl to 1 Al"}, "top": {"eV_against_the_top_on_the_structures_mesh": 0.0, "parting_Al1–Cl16_Å": 2.76, "bonded": "Al to 2 Al and 2 Ir; C to 1 Ir; Cl to 1 Al"}, "after": {"eV_against_the_top_on_the_structures_mesh": -0.04, "parting_Al1–Cl16_Å": 3.28, "bonded": "Al to 2 Al and 2 Ir; C to 1 Ir; Cl to 1 Al and 1 Ir"}}, "at_the_top": {"bonds_to_the_slab_Å": {"Al1–Ir(s)": [2.45, 2.59], "Al1–Al(s)": [2.76, 3.17], "C2–Ir(s)": [2.26], "Cl16–Al(s)": [2.43]}, "own_bonds_Å": {"Al1–C2": 2.36, "C2–C5": 1.53, "Al1–C9": 1.98, "C9–C12": 1.54, "Al1–Cl16": 2.76}, "bader_charge_e": 0.35, "bader_charges_e": {"Al1": 2.07, "C2": -0.33, "C5": 0.02, "C9": -0.65, "C12": 0.03, "Cl16": -0.72}, "work_function_eV": {"clean": 5.22, "with_it": 4.66}, "d_band_centre_of_the_bonded_atoms_when_clean_eV": -1.69, "largest_move_of_a_slab_atom_Å": 0.26, "wavenumbers_cm-1": "76i 43 68 77 87 107 127 147 168 192 217 226 231 258 279 294 401 591 611 635 903 908 937 950 981 992 1165 1173 1184 1213 1364 1374 1392 1411 1425 1433 1443 1451 2840 2900 2911 2919 2921 2953 2963 2968 2978 2986", "structure_Å": "Al1 0.00 0.00 1.89; C2 -0.94 -2.14 2.19; H3 -1.39 -1.35 2.83; H4 -1.78 -2.85 2.13; C5 0.21 -2.82 2.94; H6 0.46 -3.80 2.50; H7 1.15 -2.25 2.93; H8 -0.06 -2.99 3.99; C9 0.54 0.44 3.74; H10 0.12 -0.30 4.45; H11 0.04 1.40 3.97; C12 2.06 0.58 3.93; H13 2.47 1.34 3.25; H14 2.59 -0.36 3.72; H15 2.31 0.88 4.96; Cl16 -2.59 0.94 2.09; Al(s) -1.61 0.96 -0.13; Al(s) 1.93 -1.57 -0.06; Ir(s) -0.73 -1.62 0.01; Ir(s) 1.00 0.89 -0.16"}}, "notes": ["No barrier was sought between the gas and its adsorbed state."], "run_times": ["a search for a fragment's poses with the learned potential PET-MAD (80 atoms): 597 s on 16 vCPUs (AMD EPYC).", "a search for a step's saddles with the learned potential PET-MAD (80 atoms): 517 s on 16 vCPUs (Intel Xeon).", "rev-vdW-DF2 search for a saddle and its ends in our DFT code, with the learned potential PET-MAD choosing the steps, 2 runs (80 atoms): 244 to 696 s each on 16 vCPUs (AMD EPYC).", "rev-vdW-DF2 relaxation of a slab in our DFT code (64 atoms): 18 s on 16 vCPUs (AMD EPYC).", "rev-vdW-DF2 single point on a slab in our DFT code, with a search for lower electronic states, 3 runs (64 to 80 atoms): 13 to 187 s each on 16 vCPUs (AMD EPYC).", "r²SCAN+rVV10 single point on a slab in our DFT code, with a search for lower electronic states, 2 runs (64 to 80 atoms): 79 to 111 s each on 16 vCPUs (AMD EPYC).", "optB88-vdW single point on a slab in our DFT code, with a search for lower electronic states, 2 runs (64 to 80 atoms): 30 to 41 s each on 16 vCPUs (AMD EPYC).", "RPBE single point on a slab in our DFT code, with a search for lower electronic states, 2 runs (64 to 80 atoms): 19 to 35 s each on 16 vCPUs (AMD EPYC).", "searches for saddles and their ends with a learned potential, and not DFT (80 atoms): 21 s on one shared H100.", "rev-vdW-DF2 force constants of an adsorbate by finite differences in our DFT code, 3 runs (80 atoms): 314 to 468 s each on 16 vCPUs (AMD EPYC)."]}